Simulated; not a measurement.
{"formula": "Pr3InO", "space_group": "Pm-3m", "property": "surface energy and work function", "of": {"face": "(1 1 1)", "termination": "half a plane of O, with Pr3In at 1.45 Å beneath it as cut"}, "method": {"name": "r²SCAN on a slab", "program": "our DFT code", "known_error": "In our r²SCAN tests, work functions were 0.2 eV too low on average and up to 0.7 (37 faces of 16 crystals), and five elements' mean surface energies within 21% of measurement; compounds' are untested."}, "notes": ["The surface stress is rough: in our test on one face of a metal, it went from 0.8 to 1.9 N/m with the mesh and the thickness.", "The cut leaves half of one plane on each side, and a face that ends in a whole plane can have very different values.", "The cut breaks 13.7 Pr–In (3.55 Å), 13.7 Pr–Pr (3.55 Å) and 6.9 Pr–O (2.51 Å) bonds per nm², for the two new faces together.", "The slab is bare and stoichiometric. A learned potential (PET-OMat) chose its cut and starting positions, from which r²SCAN relaxed it. A reconstruction may have been missed, and no other thickness was tried.", "The remaining notes are on the crystal's structure and ground state.", "Pr is calculated as trivalent, with its 4f electrons held in the core, so their moment and levels are left out. Its PAW file is pslibrary's, regenerated with an added f projector that was set by agreement with VASP."], "structure": {"cell": {"a": 5.02}, "sites": [["Pr", "3c", 0, 0.5, 0.5], ["In", "1a", 0, 0, 0], ["O", "1b", 0.5, 0.5, 0.5]], "relaxed_in": "r²SCAN", "starting_structure": "a measured one from the Crystallography Open Database", "slab": {"atoms": 40, "thickness_A": 11.6, "surface_cell": {"a": 7.1, "b": 12.3, "gamma": 90.0}}}, "values": {"surface_energy_J_per_m2": 1.11, "work_function_eV": 3.4, "tensile_surface_stress_averaged_over_directions_N_per_m": 0.6, "outer_atoms_move_out_from_slab_middle_A": {"O": -0.38}}, "ground_state": {"method": "r²SCAN", "program": "our DFT code", "energy_above_hull_meV_per_atom": 0, "magnetic_order_without_4f_moments": "none"}, "notes_on_the_results": {"notes": ["Another cut of this face gives 1.13 J/m², as the mean of its two sides."]}, "run_times": {"this_property": ["The learned potential PET-OMat, first guess at the structure, which DFT may not use (5 atoms): 9 s on 4 vCPUs (AMD EPYC).", "The learned potential PET-OMat, screening and relaxations of candidate slabs, 3 runs (at most 96 atoms): from 24 s (1 face) to 1.8 min (7 faces) on 16 vCPUs (AMD EPYC), summing to 2.6 min.", "Our DFT code, r²SCAN relaxation in a fixed cell, 5 runs (cell with vacuum): from 16 s (15 atoms, 64 k-points, 4 steps) to 62 s (40 atoms, 18 k-points, 6 steps) on 16 vCPUs (AMD EPYC), summing to 2.5 min.", "Our DFT code, r²SCAN single point, 4 runs: from 23 s (5 atoms, 1,573 k-points) to 80 s (15 atoms, 121 k-points, cell with vacuum) on 4 vCPUs (Intel Xeon), summing to 3.5 min.", "Our DFT code, r²SCAN single point, 6 runs: from 14 s (15 atoms, 88 k-points, cell with vacuum) to 66 s (40 atoms, 40 k-points, cell with vacuum) on 16 vCPUs, summing to 3.2 min.", "Together these used 2.5 vCPU-hours.", "These runs were for 5 cuts of its faces together."]}}